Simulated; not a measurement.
{"kind": "a ferroelectric domain wall's energy and its barrier to moving", "material": "Hf₀.₅Zr₀.₅O₂ (ordered, in planes that alternate along b)", "phase": "the polar orthorhombic phase (Pca2₁), with its long axis a, its polar and spacer layers of oxygen stacked along b, and its polar axis c. Its non-polar parent is taken as the cubic fluorite", "condition": "on its own relaxed lattice", "wall": "head-to-tail 90° wall on (101), a twin that exchanges a and c, by the operation (c,−b,a)", "domains": "B is A under the operation (c,−b,a) about a cation's site of the cubic fluorite. The tetragonal pattern is the oxygen columns' alternating shift along a.", "route": "As the wall moves, each oxygen stays within its own tetrahedron of cations.", "method": "Plane-wave PAW DFT at 0 K, with no applied field and no zero-point energy, in our DFT code, whose builds are named with the runs below. The main method is r²SCAN+rVV10, on whose forces the structures were relaxed. The periodic cell has 180 sites and two walls, and is 55 Å long. Its first two vectors are the single domain's, and its third was free. The two domains were joined at a plane and relaxed, from 1 start. The learned potential PET-MAD then relaxed 15 shaken or shifted copies of one wall, and DFT tried 1 of the other forms that it found. The step is a climbing elastic band of 9 images, on which one wall moves by 3.64 Å to its next like place, everywhere at once. PET-MAD relaxed 6 starting paths, and DFT 2 of them, with steps that the potential proposed. For those starts and steps, a rough term for long-range electric fields was added to the potential. All that was done again in r²SCAN and PBEsol, each from its own relaxed crystal. The values in LDA and HSE06 are single points on the main method's structures, stretched to each one's own lattice, which tend to agree better than separate relaxations would. Our DFT code's energies are on a 3×4×1 k-mesh through Γ, where the relaxations had it shifted, at a cutoff of 540 eV (510 in HSE06). Its search for lower electronic states was on for each of those points, which were closed shells, without spin. A real wall moves far more easily, by small nuclei and with the help of heat.", "numerical_checks": "In a few early wurtzites and PbTiO₃, VASP's wall energies and barriers on the same structures lay within 3% of these. In 19 walls a search three times as wide changed no energy by over 0.1%, and lowered no barrier by over 3.4 mJ/m² (7%). In short cells of 17 wurtzites and PbTiO₃ the RPA's wall energies lay 3 to 14% over r²SCAN's, and its barriers within 9%. In AgI, CuI and CuBr its energies were 25 to 290% higher, and its barriers up to 41%. In nine fluorites its energies lay within 3%, but for the Pbca wall's, which were about 10 mJ/m² (35 to 71%) lower, and its barriers were up to 54% higher. In longer cells GaN's values moved by under 1%, and the energy and barrier of PbTiO₃'s 90° wall by 1.5 and 11%.", "series": ["Domain walls in Hf₀.₅Zr₀.₅O₂ (ordered, in planes that alternate along b), on its own relaxed lattice, changing the wall", "The head-to-tail 90° wall on (101), a twin that exchanges a and c, by the operation (c,−b,a), moving so that each oxygen stays within its own tetrahedron of cations, in crystals of the fluorite family on their own lattices, changing the crystal"], "lab_check": "No measured wall energy, barrier or binding energy was found for HfO₂ or ZrO₂, so these values are unchecked. Of the first twelve 180° walls calculated in Hf₀.₅Zr₀.₅O₂, the main method's lowest is the one that is locally Pbca, which is the one that has been imaged (PMC8814215). That is a weak test, since earlier calculations agree. A preprint's line scans find more La at two of HfO₂'s walls than in the domains (arXiv:2603.15041), and our mark, set beforehand, was that La paired with a vacancy binds by over 0.05 eV at more than half of the walls. It does so at four of the six that were calculated, one of them by only 0.07 eV, and the other two give no binding, since the vacancy hops. That too is weak, as it tests only a sign, and our rule for telling a hop was settled after those runs.", "wall_energy_mJ_per_m2": {"r²SCAN+rVV10": 605.0, "r²SCAN": 581.5, "PBEsol": 557.5, "LDA": 584.9, "HSE06": 573.4}, "barrier_to_one_step_mJ_per_m2": {"r²SCAN+rVV10": 98.3, "r²SCAN": 97.0, "PBEsol": 88.9, "LDA": 88.8, "HSE06": 70.4}, "agreement": "The methods agree on the sign of the wall's energy, and span 8% of the largest value. The methods agree on the sign of the barrier, and span 28% of the largest value.", "frame": "The wall lies in the xy plane, with the domain A above it and B below, and a step moves it upwards, so that B grows. From the non-polar parent, A's cations are shifted against its anions towards +x, and B's towards −x, and at a 90° wall both towards +z as well. A row is a line of atoms along x.", "in_r²SCAN+rVV10": {"single_domain": {"lattice_Å": {"a": 5.251, "b": 5.039, "c": 5.063}, "change_of_polarisation_as_the_wall_passes_by_Berry_phases_µC_per_cm2": 75.0}, "expansion_across_the_wall_pm": 3, "offset_of_A's_cation_lattice_from_B's_along_x_and_y_pm": [30, 21], "rows_across_the_wall": {"columns": "element, height above the wall (Å), shift along x (Å) from the middle of its four cations in the cubic parent", "rows": ["O -7.6 0.005", "O -7.6 0.388", "O -5.8 0.008", "O -5.8 0.366", "O -4.0 0.017", "O -4.0 0.352", "O -2.1 0.051", "O -2.1 0.299", "O -0.3 -0.056", "O -0.3 0.341", "O 1.5 -0.194", "O 1.5 0.059", "O 3.3 -0.345", "O 3.3 -0.008", "O 5.1 -0.366", "O 5.1 -0.010", "O 7.0 -0.391", "O 7.0 -0.006", "O 8.8 -0.384", "O 8.8 -0.004"]}, "bonds_and_charges": {"about": "An ion's neighbours are the counter-ions within 1.27 times the mean of its three shortest bonds.", "in_a_domain": {"Hf": {"ions_by_number_of_neighbours": {"7": 2}, "shortest_mean_longest_bond_Å": [2.029, 2.144, 2.228], "least_and_most_Bader_charge": [2.73, 2.73]}, "O": {"least_and_most_Bader_charge": [-1.36, -1.35]}, "Zr": {"ions_by_number_of_neighbours": {"7": 2}, "shortest_mean_longest_bond_Å": [2.034, 2.16, 2.26], "least_and_most_Bader_charge": [2.69, 2.69]}}, "within_2.9_Å_of_the_wall": {"Zr": {"ions_by_number_of_neighbours": {"7": 4}, "shortest_mean_longest_bond_Å": [2.012, 2.173, 2.424], "least_and_most_Bader_charge": [2.68, 2.69]}, "O": {"least_and_most_Bader_charge": [-1.39, -1.3]}, "Hf": {"ions_by_number_of_neighbours": {"7": 2}, "shortest_mean_longest_bond_Å": [2.031, 2.134, 2.246], "least_and_most_Bader_charge": [2.72, 2.73]}}, "the_same_at_the_top_of_the_step": {"Zr": {"ions_by_number_of_neighbours": {"7": 4}, "shortest_mean_longest_bond_Å": [2.005, 2.171, 2.5], "least_and_most_Bader_charge": [2.68, 2.69]}, "O": {"least_and_most_Bader_charge": [-1.39, -1.3]}, "Hf": {"ions_by_number_of_neighbours": {"7": 1, "8": 1}, "shortest_mean_longest_bond_Å": [2.06, 2.187, 2.429], "least_and_most_Bader_charge": [2.74, 2.75]}}}, "step": {"wall's_area_in_the_cell_Å2": 36.8, "images'_energies_meV": [0, 19, 84, 167, 215, 201, 225, 146, 50, 13, 0], "share_of_the_step's_dipole_by_formal_charges": [0.0, 0.06, 0.17, 0.29, 0.46, 0.58, 0.74, 0.85, 0.92, 0.95, 1.0], "furthest_move": "O, by 1.13 Å", "field_that_would_tilt_every_image_below_the_start_to_first_order_MV_per_cm": 9.2}}, "in_r²SCAN": {"lattice_Å": {"a": 5.265, "b": 5.051, "c": 5.078}, "change_of_polarisation_as_the_wall_passes_by_Berry_phases_µC_per_cm2": 72.2}, "in_PBEsol": {"lattice_Å": {"a": 5.242, "b": 5.034, "c": 5.056}, "change_of_polarisation_as_the_wall_passes_by_Berry_phases_µC_per_cm2": 75.7}, "band_edges": {"about": "On the k-mesh, with the potentials lined up in the middles of the domains. The twins' steps in the potential leave a field in each domain, which moves the edges too.", "r²SCAN+rVV10": {"gap_of_a_single_domain_eV": 4.563, "gap_of_the_cell_with_walls_eV": 4.125, "shifts_of_its_valence_and_conduction_edges_eV": [0.31, -0.13], "rise_of_an_electron's_potential_energy_from_B_to_A_eV": 0.13}, "HSE06": {"gap_of_a_single_domain_eV": 5.686, "gap_of_the_cell_with_walls_eV": 5.255, "shifts_of_its_valence_and_conduction_edges_eV": [0.31, -0.12], "rise_of_an_electron's_potential_energy_from_B_to_A_eV": 0.14}}, "structure_in_r²SCAN+rVV10": {"about": "The atoms within 5.5 Å of the plane where the domains were joined, in Å.", "cell": [[7.294, 0.0, 0.0], [0.0, 5.039, 0.0], [3.515, -0.01, 54.718]], "atoms": ["Hf 5.191 -0.012 -4.444", "Hf 1.336 0.024 -4.681", "O 4.022 3.376 -4.553", "O 3.217 0.982 -4.688", "O 6.841 3.990 -5.299", "O 6.976 1.327 -4.490", "Zr 3.203 2.407 -2.826", "Zr 7.048 2.376 -2.641", "O 5.738 3.952 -2.671", "O 5.006 1.341 -2.815", "O 1.463 3.430 -3.468", "O 1.701 0.988 -2.750", "Hf 1.580 0.039 -0.814", "Hf 5.100 0.178 -1.020", "O 7.725 3.320 -0.940", "O 7.050 0.754 -1.349", "O 3.407 3.865 -1.301", "O 3.286 1.322 -0.802", "Zr 7.190 2.729 1.000", "Zr 3.701 2.697 0.796", "O 9.233 3.832 0.910", "O 8.495 1.166 0.922", "O 5.280 4.214 0.839", "O 5.512 1.858 0.166", "Hf 5.313 0.050 2.845", "Hf 9.213 0.050 2.629", "O 3.561 3.763 2.821", "O 3.689 1.112 2.035", "O 7.277 4.149 2.597", "O 6.475 1.724 2.750", "Zr 3.445 2.726 4.662", "Zr 7.319 2.725 4.440", "O 5.457 3.738 4.486", "O 4.604 1.053 4.596", "O 8.931 4.139 4.598", "O 9.073 1.767 3.730"]}, "run_times": ["r²SCAN+rVV10 relaxation of the unit cell in our DFT code, with starts or steps proposed by the learned potential PET-MAD, and its Berry phases (12 atoms): 61 s on 8 vCPUs (AMD EPYC).", "r²SCAN+rVV10 relaxations and elastic bands of a clean wall in our DFT code, with starts or steps proposed by the learned potential PET-MAD and a rough term for long-range fields (180 atoms): 13,532 s on 16 vCPUs (Intel Xeon).", "r²SCAN+rVV10 single points in our DFT code, with a search for lower electronic states (180 atoms): 1,882 s on 16 vCPUs (Intel Xeon).", "LDA relaxation of the unit cell in our DFT code, with starts or steps proposed by the learned potential PET-MAD, and its Berry phases (12 atoms): 61 s on 8 vCPUs (AMD EPYC).", "LDA single points in our DFT code, with a search for lower electronic states (180 atoms): 452 s on 16 vCPUs (Intel Xeon).", "HSE06 relaxation of the unit cell in our DFT code, with starts or steps proposed by the learned potential PET-MAD (12 atoms): 113 s on 8 vCPUs (AMD EPYC 9755).", "HSE06 single points in our DFT code, with a search for lower electronic states (180 atoms): 13,285 s on 60 vCPUs (Intel Xeon).", "r²SCAN relaxation of the unit cell in our DFT code, with starts or steps proposed by the learned potential PET-MAD, and its Berry phases (12 atoms): 75 s on 8 vCPUs (AMD EPYC).", "r²SCAN relaxations and elastic bands of a clean wall in our DFT code, with starts or steps proposed by the learned potential PET-MAD and a rough term for long-range fields (180 atoms): 13,414 s on 16 vCPUs (Intel Xeon).", "r²SCAN single points in our DFT code, with a search for lower electronic states (180 atoms): 1,692 s on 16 vCPUs (Intel Xeon).", "PBEsol relaxation of the unit cell in our DFT code, with starts or steps proposed by the learned potential PET-MAD, and its Berry phases (12 atoms): 74 s on 8 vCPUs (AMD EPYC).", "PBEsol relaxations and elastic bands of a clean wall in our DFT code, with starts or steps proposed by the learned potential PET-MAD and a rough term for long-range fields (180 atoms): 8,819 s on 16 vCPUs (Intel Xeon).", "PBEsol single points in our DFT code, with a search for lower electronic states (180 atoms): 383 s on 16 vCPUs (AMD EPYC)."]}